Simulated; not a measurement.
{"formula": "Fe9Co7", "space_group": "Pm-3m", "property": "relaxed structure and formation energy", "method": {"name": "r²SCAN", "program": "dft", "known_error": "On magnetic metals in our tests, it missed measured formation enthalpies by 0.08 eV per atom and volumes by 2% on average. Its competing phases and elements may have used one too. Put on one zero, their energies agreed within 0.13 meV per atom in nine of ten, but about one magnetic run in fifty ended in another state."}, "notes": ["A learned potential took the relaxation's first steps, and DFT finished it. No distortion of lower symmetry was looked for, except any that an order of spins or orbitals brings, so the crystal may be unstable against one.", "The hull is built from a list of measured and predicted phases of these elements, in the same method. Most of those were relaxed by a learned potential and then loosely by DFT, which in a few left the potential's cell as it was.", "In our tests the cohesive energies of 22 transition metals missed by 0.4 eV per atom on average, and a compound carries its elements' errors in proportion.", "The states at the Fermi level are averaged over about 0.1 eV.", "A label such as Fe1 counts that element's sites, in the structure's order.", "The formation energy is relative to ferromagnetic bcc Fe and ferromagnetic fcc Co (lower in r²SCAN than its usual form).", "Our list of phases has no other structure of this formula, so none was compared.", "The relaxed crystal is itself among the listed phases, one from the Materials Project.", "r²SCAN puts the magnetic metals Cr, Fe and Co too low in energy beside many of their compounds, so one that has been made can seem unstable, most of all where that element is among its competing phases. In our tests, the formation energies of CoSb, Co₂P, Zr₂Co, HfCo₂, FeGe, FeSi and Cr₃Si lay about 0.1 to 0.2 eV per atom above measured ones, but those of Pt's alloys with Cr or Fe (CrPt₃, FePt, FePt₃ and Fe₃Pt) lay about as far below.", "r²SCAN can give a metal moments that are too large, or that the real one lacks, and can choose the wrong order."], "values": {"formation_energy_eV_per_atom": -0.205, "energy_above_hull_meV_per_atom": 0, "cohesive_energy_eV_per_atom": 4.9, "band_gap_eV": 0.0, "states_at_fermi_level_per_eV_per_atom": 0.21, "unenhanced_sommerfeld_coefficient_mJ_per_K2_per_mol_of_atoms": 0.5, "density_g_per_cm3": 8.3, "volume_Å3_per_atom": 11.44, "magnetic_order": "ferromagnetic", "kind_of_order_is_decided_in_this_method": true, "net_moment_μB_per_formula_unit": 38.55, "dimensions_of_bonding": 3, "is_polar": false, "nearest_neighbours_Å": {"Fe–Co": 2.45, "Fe–Fe": 2.46}, "neighbours": {"Fe1": "8 Fe at 2.46 Å and 6 Co at 2.84 Å", "Fe2": "7 Co (1 at 2.45 and 6 at 2.46 Å) and 7 Fe (1 at 2.46, 3 at 2.83 and 3 at 2.84 Å)", "Co1": "8 Fe at 2.45 Å and 6 Co at 2.84 Å", "Co2": "8 Fe at 2.46 Å and 6 Co at 2.84 Å", "Co3": "10 Fe (8 at 2.46 and 2 at 2.84 Å) and 4 Co at 2.84 Å"}, "lowest_mixture_of_other_formulas": [{"formula": "Fe5Co3", "space_group": "Im-3m", "share_of_atoms": 0.5, "formation_energy_eV_per_atom": -0.182, "structure_is_from": "the Materials Project"}, {"formula": "FeCo", "space_group": "Pm-3m", "share_of_atoms": 0.5, "formation_energy_eV_per_atom": -0.219, "structure_is_from": "the Materials Project"}], "energy_above_that_mixture_meV_per_atom": -5}, "structure": {"cell": {"a": 5.677}, "sites": [["Fe", "1a", 0, 0, 0], ["Fe", "8g", 0.2504, 0.2504, 0.2504], ["Co", "1b", 0.5, 0.5, 0.5], ["Co", "3c", 0, 0.5, 0.5], ["Co", "3d", 0.5, 0, 0]], "relaxed_in": "r²SCAN", "before_relaxation": {"source": "a calculated one from the Materials Project", "space_group": "Pm-3m", "cell": {"a": 5.673}, "sites": [["Fe", "1a", 0, 0, 0], ["Fe", "8g", 0.2504, 0.2504, 0.2504], ["Co", "1b", 0.5, 0.5, 0.5], ["Co", "3c", 0, 0.5, 0.5], ["Co", "3d", 0.5, 0, 0]]}}, "run_times": {"relaxation_and_ground_state": ["r²SCAN single point, 9 runs (16 atoms): from 6 s (256 k-points, light settings) to 1.9 min (490 k-points, spin-polarised) on 4 vCPUs, summing to 4.6 min.", "r²SCAN single point (16 atoms, 256 k-points, spin-polarised, light settings): 3 s on one H100 GPU.", "r²SCAN single point, 2 runs (16 atoms, spin-polarised): 9 s (256 k-points, light settings) and 11 s (500 k-points) on 16 vCPUs (AMD EPYC).", "r²SCAN relaxation (16 atoms, 256 k-points, spin-polarised, 5 steps): 18 s on 16 vCPUs (AMD EPYC).", "r²SCAN relaxation (16 atoms, 256 k-points, spin-polarised, 7 steps): 5 s on one H100 GPU.", "r²SCAN single point, with its SCF unconverged, 10 runs (16 atoms, 256 k-points, spin-polarised, light settings): 2.0 to 6.0 min each on 4 vCPUs, summing to 34 min.", "r²SCAN single point, 3 runs (16 atoms, 256 k-points, spin-polarised, light settings): 26 to 36 s each on one H100 GPU, summing to 91 s.", "r²SCAN single point (16 atoms, 256 k-points, spin-polarised, light settings): 1.9 min on 4 vCPUs (Intel Xeon Platinum 8375C).", "r²SCAN single point, 8 runs (16 atoms, 256 k-points, spin-polarised, light settings): 14 s to 2.5 min each on 16 vCPUs, summing to 9.6 min.", "r²SCAN relaxation (16 atoms, 256 k-points, spin-polarised, 2 steps): 98 s on 4 vCPUs (Intel Xeon 6975P-C).", "r²SCAN single point with band energies (16 atoms, 500 k-points, bands at 55 k-points, spin-polarised): 1.7 min on 4 vCPUs (Intel Xeon Platinum 8259CL).", "Together these used 5.6 vCPU-hours and 99 s of an H100."]}}